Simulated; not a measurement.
{"property": "hyperfine couplings of a paramagnetic defect, as ESR and ENDOR would see them", "host": "β-Ga₂O₃", "formula": "Ga2O3", "defect": "C on a site of O next to a vacancy of O", "symbol": "C_O–v_O", "charge": -1, "spin_S": "1/2", "lies_on": "site 1 of O's 3 kinds (3 Ga at a mean 1.91 Å in the crystal) and site 2 of O's 3 kinds (4 Ga at a mean 2.01 Å in the crystal)", "method": "Every coupling is calculated by DFT, and not measured, in the plane-wave PAW program VASP 6.6.1 (a patched build), with the tensors as in Szász, Hornos, Marsman and Gali (Phys. Rev. B 88, 075202). Each is under its method's name: the screened hybrid HSE06; DD-PBE0, an unscreened hybrid with a share of 1/ε∞ = 0.265 of exact exchange (with ε∞ from r²SCAN in our DFT code); the meta-GGA r²SCAN; or the GGA PBEsol. With less exact exchange a trapped carrier tends to spread further. The cell has 170 sites, on r²SCAN's lattice from our DFT code, with one mean-value k-point, a cutoff of 405 eV and the PAW files C, Ga_d_GW and O. The starting structure and the spin came from an earlier search over sites, shapes and spins, in r²SCAN and HSE06 in our DFT code. HSE06 relaxed it at that spin, aiming at forces under 0.05 eV/Å. Each method was then made self-consistent at that one structure and spin, from HSE06's orbitals. To show the one k-point's error, which is probably smaller in the hybrids, PBEsol was also run on a 2×2×2 Monkhorst–Pack mesh. The contact term includes VASP's perturbative term for the core's polarisation at C and O, which VASP finds with a GGA's potential in every method. It leaves out the frozen core's polarisation at Ga. The calculation is scalar-relativistic, with no spin–orbit coupling, and so has no g shift and no orbital term. It has no vibrations either. Nuclear spins, moments and abundances are from EasySpin's table, after Stone (IAEA INDC(NDS)-0658 and 0650).", "lab_check": "For nuclei other than transition-metal guests' own, the method passed its check against 73 measured couplings of 45 centres: HSE06's median error in a coupling's size was 7%, with 65 within 30%. DD-PBE0's was 7%, r²SCAN's 10% and PBEsol's 19%. HSE06's median error in 16 measured quadrupole couplings' sizes was 8%, and 58 of 71 centres had the point group of their source's model. Signs weren't checked, and many of the measured values were read from abstracts or from others' tables. Another 8 measured centres have no finished calculation.", "known_error": "In tests in HSE06 on a few centres, the largest coupling of the atom with the most spin changed by up to 7% in a cell twice as large (5 centres, in SiC, AlN, Si₃N₄ and HfO₂), by up to 3% with a higher cutoff and finer grids (9 centres), and by under 1% when relaxed further (10). In the first two of those tests, weaker couplings changed by up to 11% and 6%. All of those were at the Γ point. For five more centres in smaller cells of InGaZnO₄, In₂O₃ and ZnO, three of them at a mean-value point, the higher cutoff and finer grids changed none by over 4%. In narrower gaps the spin reaches further, and the errors are larger: for Se⁺ in Si, in PBEsol, 512 sites on a mesh changed the nearest Si's coupling by about 20%, and a weaker one by over a factor of two. Each PAW file was tested on a few small radicals or free ions, against all-electron X2C in PySCF in the same functional, with the coupling's operator by our own code. Each isotope below has VASP's error in a for the worst test with s-like spin, and for the worst with pure p or d spin, whose a comes from polarisation alone, where there was such a test. Those errors are percentages of the all-electron HSE06 value, and a positive one lies on the side away from zero. With p or d spin, much of r²SCAN's and PBEsol's difference from HSE06 in a is this error in the core's treatment, so b and the atoms' spins compare the functionals more fairly. The field gradients weren't tested in that way. Quadrupole couplings of B, Zn, Ga, Ge and In may be somewhat off. Searching 61 defects again, with three times the random moves, found a lower state at 7 of their 183 stable charges (4%).", "definitions": "Couplings are for H = S·A·I, with the state's whole spin S, and include the sign of the isotope's magnetic moment. The isotropic part a is the contact term. The axial part b is half of the dipolar principal value of largest size, so an axial tensor has a + 2b along its axis and a − b across it. At g = 2, 28.0 MHz splits a line by 1 mT. Vzz is the electric field gradient's principal value of largest size, and η is |Vxx − Vyy|/|Vzz|. In the methods other than HSE06, b and Vzz are from the principal values whose axes lie nearest to HSE06's. An atom's spin is the net spin, in electrons, of all the space that is nearer to it than to any other atom, so a vacancy's is shared among its neighbours. The parts by angular momentum are those within its PAW sphere, which misses much of a diffuse orbital and can take in some of a neighbour's. Places are in Å from the defect's middle. They and the axes are in the Cartesian frame of the primitive cell below. A small v is a vacancy.", "notes": ["In the search this charge was never the lowest, at any Fermi level in the gap, so it would be seen only out of equilibrium, as after light or irradiation."], "structure_in_HSE06": {"in_words": "One C lies on a 4-fold site of O, with 4 Ga at 1.93 to 1.96 Å. A 3-fold site of O is empty, 2.41 Å from the C.", "atoms_as_element_x_y_z_spin": ["C 0.22 0.00 -1.18 0.05", "Ga 0.21 0.00 2.92 0.53", "Ga 1.57 0.00 -2.56 0.01", "Ga 0.20 1.63 -0.15 0.03", "Ga 0.20 -1.63 -0.15 0.03", "Ga -1.52 0.00 -2.07 0.00"]}, "spin_on_all_atoms_by_element": {"HSE06": {"C": 0.05, "Ga": 0.63, "O": 0.32}, "DD-PBE0": {"C": 0.05, "Ga": 0.63, "O": 0.32}, "r²SCAN": {"C": 0.06, "Ga": 0.61, "O": 0.33}, "PBEsol": {"C": 0.05, "Ga": 0.58, "O": 0.37}, "PBEsol on the mesh": {"C": 0.05, "Ga": 0.58, "O": 0.37}}, "isotopes": {"¹³C": {"I": "1/2", "γ/2π_MHz/T": 10.708, "natural_abundance_percent": 1.07, "tests_on_radicals": {"with s-like spin": {"all_electron_a_in_HSE06_MHz": 288, "VASP's_error_percent": {"HSE06": 1, "r²SCAN": 9, "PBEsol": 5}}, "with pure p spin": {"all_electron_a_in_HSE06_MHz": 83.2, "VASP's_error_percent": {"HSE06": 5, "r²SCAN": 40, "PBEsol": 19}}, "VASP's_error_in_b_in_HSE06_percent": 3}}, "⁶⁹Ga": {"I": "3/2", "γ/2π_MHz/T": 10.248, "Q_barn": 0.171, "natural_abundance_percent": 60.108, "tests_on_radicals": {"with s-like spin": {"all_electron_a_in_HSE06_MHz": 1783, "VASP's_error_percent": {"HSE06": -1, "r²SCAN": -3, "PBEsol": 0}}, "with pure p spin": {"all_electron_a_in_HSE06_MHz": -310, "VASP's_error_percent": {"HSE06": 22, "r²SCAN": 31, "PBEsol": 5}}, "VASP's_error_in_b_in_HSE06_percent": -2}}, "¹⁷O": {"I": "5/2", "γ/2π_MHz/T": -5.774, "Q_barn": -0.0256, "natural_abundance_percent": 0.038, "tests_on_radicals": {"with s-like spin": {"all_electron_a_in_HSE06_MHz": -275, "VASP's_error_percent": {"HSE06": 3, "r²SCAN": 15, "PBEsol": 6}}, "with pure p spin": {"all_electron_a_in_HSE06_MHz": -58.8, "VASP's_error_percent": {"HSE06": 5, "r²SCAN": 69, "PBEsol": 19}}, "VASP's_error_in_b_in_HSE06_percent": 2}}}, "about_the_shells": "No symmetry was imposed on the runs. The approximate point group has those of the crystal's operations that keep the nearby atoms within 0.07 Å (0.2 Å in a flexible network, if its bonds match), and the main spins and their couplings within 15%, in HSE06 or on a mesh if one was run. Spins and tensors are averaged over it, since the supercell and its k-point often have less symmetry than the defect. Where they split like nuclei by more than that, the group found is too low. A shell is the nuclei of one element that lie about as far from the defect's middle and whose principal values match within about 5% of the largest, by symmetry or by chance. Its values are their mean, and its place, neighbours and axis are those of one of them. Only the defect's own atoms, those with the most spin and the most strongly coupled are given, and none that lies nearly as close to the defect's image in the next cell. The values are for one frozen structure, whose spin can be gathered on fewer atoms than ESR finds. A real centre that hops or tunnels between like distortions shows their average, and one on another of the host's sites may differ.", "approximate_point_group": "Cs", "shells": [{"nucleus": "¹³C", "count": 1, "role": "the defect's own", "place_Å": "0.22 0.00 -1.18", "from_the_nearest_atom_with_the_most_spin_Å": 4.1, "neighbours": "4 Ga at 1.93 to 1.96 Å", "spin_on_each_atom": {"HSE06": 0.052, "DD-PBE0": 0.052, "r²SCAN": 0.059, "PBEsol": 0.053, "PBEsol on the mesh": 0.052}, "spin_in_its_sphere_in_HSE06": {"s": 0.005, "p": 0.028}, "isotropic_a_MHz": {"HSE06": 33.0, "DD-PBE0": 33.3, "r²SCAN": 37.3, "PBEsol": 32.2, "PBEsol on the mesh": 32.5}, "core's_part_of_a_in_HSE06_MHz": -4.93, "axial_b_MHz": {"HSE06": 5.02, "DD-PBE0": 5.03, "r²SCAN": 5.71, "PBEsol": 4.96, "PBEsol on the mesh": 4.83}, "principal_values_in_HSE06_MHz": [43.1, 28.1, 27.9], "axis_of_b_in_HSE06": "0.06 0.00 1.00"}, {"nucleus": "⁶⁹Ga", "count": 1, "role": "the one with the most spin in HSE06", "place_Å": "0.21 0.00 2.92", "neighbours": "3 O at 1.86 to 1.89 Å", "spin_on_each_atom": {"HSE06": 0.531, "DD-PBE0": 0.533, "r²SCAN": 0.518, "PBEsol": 0.462, "PBEsol on the mesh": 0.461}, "spin_in_its_sphere_in_HSE06": {"s": 0.164, "p": 0.137, "d": 0.004}, "isotropic_a_MHz": {"HSE06": 3193, "DD-PBE0": 3210, "r²SCAN": 3196, "PBEsol": 2911, "PBEsol on the mesh": 2901}, "axial_b_MHz": {"HSE06": 86.4, "DD-PBE0": 87.1, "r²SCAN": 84.9, "PBEsol": 73.7, "PBEsol on the mesh": 73.6}, "principal_values_in_HSE06_MHz": [3366, 3107, 3107], "axis_of_b_in_HSE06": "0.40 0.00 0.91", "quadrupole_coupling_eQVzz/h_MHz": {"HSE06": -7.94, "DD-PBE0": -7.84, "r²SCAN": -7.28, "PBEsol": -10.3, "PBEsol on the mesh": -10.4}, "η_in_HSE06": 0.8}, {"nucleus": "¹⁷O", "count": 2, "place_Å": "1.24 -1.50 3.26", "from_the_nearest_atom_with_the_most_spin_Å": 1.86, "neighbours": "3 Ga at 1.83 to 1.93 Å", "spin_on_each_atom": {"HSE06": 0.066, "DD-PBE0": 0.067, "r²SCAN": 0.067, "PBEsol": 0.068, "PBEsol on the mesh": 0.069}, "spin_in_its_sphere_in_HSE06": {"s": 0.006, "p": 0.051}, "isotropic_a_MHz": {"HSE06": -55.8, "DD-PBE0": -56.1, "r²SCAN": -56.4, "PBEsol": -52.8, "PBEsol on the mesh": -52.3}, "core's_part_of_a_in_HSE06_MHz": 7.97, "axial_b_MHz": {"HSE06": -10.9, "DD-PBE0": -10.9, "r²SCAN": -11.1, "PBEsol": -10.5, "PBEsol on the mesh": -10.6}, "principal_values_in_HSE06_MHz": [-77.6, -45.3, -44.6], "axis_of_b_in_HSE06": "0.54 -0.53 0.66", "quadrupole_coupling_eQVzz/h_MHz": {"HSE06": 6.69, "DD-PBE0": 6.67, "r²SCAN": 6.53, "PBEsol": 6.55, "PBEsol on the mesh": 6.56}, "η_in_HSE06": 0.14}, {"nucleus": "¹⁷O", "count": 1, "place_Å": "-1.11 -0.01 4.28", "from_the_nearest_atom_with_the_most_spin_Å": 1.89, "neighbours": "4 Ga at 1.89 to 2.06 Å", "spin_on_each_atom": {"HSE06": 0.053, "DD-PBE0": 0.053, "r²SCAN": 0.053, "PBEsol": 0.056, "PBEsol on the mesh": 0.055}, "spin_in_its_sphere_in_HSE06": {"s": 0.005, "p": 0.041}, "isotropic_a_MHz": {"HSE06": -44.8, "DD-PBE0": -44.9, "r²SCAN": -45.5, "PBEsol": -43.7, "PBEsol on the mesh": -44.3}, "core's_part_of_a_in_HSE06_MHz": 6.46, "axial_b_MHz": {"HSE06": -8.68, "DD-PBE0": -8.72, "r²SCAN": -8.87, "PBEsol": -8.64, "PBEsol on the mesh": -8.45}, "principal_values_in_HSE06_MHz": [-62.1, -36.3, -35.9], "axis_of_b_in_HSE06": "-0.38 0.00 0.93", "quadrupole_coupling_eQVzz/h_MHz": {"HSE06": -2.1, "DD-PBE0": -2.09, "r²SCAN": -2.02, "PBEsol": -2.15, "PBEsol on the mesh": -2.16}, "η_in_HSE06": 0.06}, {"nucleus": "¹⁷O", "count": 2, "place_Å": "-2.64 -1.51 2.41", "from_the_nearest_atom_with_the_most_spin_Å": 3.27, "neighbours": "3 Ga at 1.84 to 1.94 Å", "spin_on_each_atom": {"HSE06": 0.023, "DD-PBE0": 0.023, "r²SCAN": 0.024, "PBEsol": 0.024, "PBEsol on the mesh": 0.024}, "spin_in_its_sphere_in_HSE06": {"s": 0.001, "p": 0.009}, "isotropic_a_MHz": {"HSE06": -11.8, "DD-PBE0": -11.8, "r²SCAN": -13.1, "PBEsol": -13.0, "PBEsol on the mesh": -13.3}, "core's_part_of_a_in_HSE06_MHz": 1.34, "axial_b_MHz": {"HSE06": -2.02, "DD-PBE0": -2.03, "r²SCAN": -2.4, "PBEsol": -2.06, "PBEsol on the mesh": -2.03}, "principal_values_in_HSE06_MHz": [-15.8, -9.8, -9.7], "axis_of_b_in_HSE06": "0.90 0.36 -0.24", "quadrupole_coupling_eQVzz/h_MHz": {"HSE06": 5.0, "DD-PBE0": 4.99, "r²SCAN": 4.83, "PBEsol": 4.89, "PBEsol on the mesh": 4.89}, "η_in_HSE06": 0.37}, {"nucleus": "¹⁷O", "count": 2, "place_Å": "-0.16 -3.03 1.15", "from_the_nearest_atom_with_the_most_spin_Å": 3.53, "neighbours": "3 Ga at 1.83 to 1.95 Å", "spin_on_each_atom": {"HSE06": 0.012, "DD-PBE0": 0.012, "r²SCAN": 0.012, "PBEsol": 0.012, "PBEsol on the mesh": 0.012}, "spin_in_its_sphere_in_HSE06": {"s": 0.001, "p": 0.006}, "isotropic_a_MHz": {"HSE06": -8.32, "DD-PBE0": -8.28, "r²SCAN": -8.23, "PBEsol": -9.67, "PBEsol on the mesh": -9.71}, "core's_part_of_a_in_HSE06_MHz": 0.81, "axial_b_MHz": {"HSE06": -1.42, "DD-PBE0": -1.44, "r²SCAN": -1.58, "PBEsol": -1.27, "PBEsol on the mesh": -1.31}, "principal_values_in_HSE06_MHz": [-11.2, -6.96, -6.83], "axis_of_b_in_HSE06": "-0.02 0.99 0.14", "quadrupole_coupling_eQVzz/h_MHz": {"HSE06": 5.95, "DD-PBE0": 5.94, "r²SCAN": 5.81, "PBEsol": 5.87, "PBEsol on the mesh": 5.87}, "η_in_HSE06": 0.33}, {"nucleus": "¹⁷O", "count": 1, "place_Å": "-1.63 -0.01 6.82", "from_the_nearest_atom_with_the_most_spin_Å": 4.31, "neighbours": "3 Ga at 1.83 to 1.95 Å", "spin_on_each_atom": {"HSE06": 0.004, "DD-PBE0": 0.004, "r²SCAN": 0.005, "PBEsol": 0.007, "PBEsol on the mesh": 0.006}, "spin_in_its_sphere_in_HSE06": {"s": 0.001, "p": 0.003}, "isotropic_a_MHz": {"HSE06": -6.4, "DD-PBE0": -6.3, "r²SCAN": -7.29, "PBEsol": -8.99, "PBEsol on the mesh": -9.95}, "core's_part_of_a_in_HSE06_MHz": 0.44, "axial_b_MHz": {"HSE06": -0.73, "DD-PBE0": -0.72, "r²SCAN": -0.84, "PBEsol": -1.0, "PBEsol on the mesh": -0.85}, "principal_values_in_HSE06_MHz": [-7.87, -5.68, -5.65], "axis_of_b_in_HSE06": "-0.39 0.00 0.92", "quadrupole_coupling_eQVzz/h_MHz": {"HSE06": 5.21, "DD-PBE0": 5.19, "r²SCAN": 5.06, "PBEsol": 5.14, "PBEsol on the mesh": 5.14}, "η_in_HSE06": 0.39}, {"nucleus": "¹⁷O", "count": 1, "place_Å": "1.22 0.00 -4.41", "from_the_nearest_atom_with_the_most_spin_Å": 7.4, "neighbours": "3 Ga at 1.89 to 1.93 Å", "spin_on_each_atom": {"HSE06": 0.004, "DD-PBE0": 0.004, "r²SCAN": 0.005, "PBEsol": 0.005, "PBEsol on the mesh": 0.005}, "spin_in_its_sphere_in_HSE06": {"p": 0.003}, "isotropic_a_MHz": {"HSE06": -3.52, "DD-PBE0": -3.49, "r²SCAN": -4.29, "PBEsol": -4.46, "PBEsol on the mesh": -5.26}, "core's_part_of_a_in_HSE06_MHz": 0.47, "axial_b_MHz": {"HSE06": -0.61, "DD-PBE0": -0.61, "r²SCAN": -0.78, "PBEsol": -0.82, "PBEsol on the mesh": -0.61}, "principal_values_in_HSE06_MHz": [-4.74, -2.92, -2.89], "axis_of_b_in_HSE06": "-0.35 0.00 0.94", "quadrupole_coupling_eQVzz/h_MHz": {"HSE06": 5.48, "DD-PBE0": 5.47, "r²SCAN": 5.31, "PBEsol": 5.4, "PBEsol on the mesh": 5.4}, "η_in_HSE06": 0.24}], "agreement_between_methods": {"about": "Each is against HSE06. The overlap is 1 − Σ|s − s′|/Σ(|s| + |s′|) over all atoms, and is 1 where their spins are the same. The counts and the mean are over the shells above that have a principal value of 5 MHz or more in HSE06, and the mean is of the changes' sizes, in the principal value whose axis lies nearest to that of HSE06's largest. DD-PBE0 has nearly HSE06's share of exact exchange in this host, so their agreement is little test.", "DD-PBE0": {"overlap_of_the_atoms'_spins": 1.0, "shells_with_the_same_sign_of_a": "7 of 7", "same_strongest_shell": true, "mean_change_in_the_largest_principal_value_percent": 1}, "r²SCAN": {"overlap_of_the_atoms'_spins": 0.97, "shells_with_the_same_sign_of_a": "7 of 7", "same_strongest_shell": true, "mean_change_in_the_largest_principal_value_percent": 6}, "PBEsol": {"overlap_of_the_atoms'_spins": 0.93, "shells_with_the_same_sign_of_a": "7 of 7", "same_strongest_shell": true, "mean_change_in_the_largest_principal_value_percent": 11}}, "host_crystal": {"space_group": "C2/m", "primitive_cell_Å": ["0.0000 3.0398 0.0000", "-1.3888 0.0000 5.6410", "6.1283 -1.5199 0.0022"], "supercell_matrix": [[-2, -2, -1], [-4, 1, 0], [1, -1, -2]], "nearest_image_Å": 12.6}, "run_times": ["a rough start in PBEsol or PBEsol+U, an HSE06 relaxation, and the couplings in HSE06 and then in the three other methods, and in PBEsol on a mesh, in VASP (169 atoms): 13,740 s on 32 vCPUs (AMD EPYC)."]}